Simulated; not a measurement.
{"formula": "Si2C3H6Cl4", "space_group": "P-1", "property": "spin–orbit splittings at the band edges", "method": {"name": "r²SCAN with spin–orbit coupling", "program": "dft", "known_error": "In our tests on 11 semiconductors with no atom heavier than tellurium, r²SCAN's split-off energies were typically 5% under the measured ones (in Carrier and Wei, arXiv:cond-mat/0403409), while its gaps are usually too narrow, and its spin splittings have had only one test against measurement (Sakano et al., arXiv:1205.3005)."}, "notes": ["The bands, and so the gap, were made self-consistent with spin–orbit coupling, with no atom moved.", "The crystal has an inversion, which with time reversal keeps every level twofold, so no band's spins are split.", "Coordinates of k are in the reciprocal axes of the conventional cell.", "The remaining notes are on the crystal's structure and ground state.", "In a crystal of molecules, the gap in r²SCAN+rVV10 was typically 35 to 45% narrower than by G₀W₀ in our tests."], "structure": {"cell": {"a": 6.633, "b": 8.795, "c": 9.048, "alpha": 82.83, "beta": 67.77, "gamma": 70.48}, "sites": [["Si", "2i", 0.0865, 0.4718, 0.1546], ["Si", "2i", 0.1819, 0.154, 0.7578], ["C", "2i", -0.0104, 0.1115, 0.6773], ["C", "2i", 0.0504, 0.321, 0.9073], ["C", "2i", 0.2212, 0.3282, 0.984], ["H", "2i", 0.062, 0.7915, 0.4014], ["H", "2i", 0.0944, 0.7112, 0.0003], ["H", "2i", 0.1643, 0.9012, 0.2262], ["H", "2i", 0.0781, -0.0009, 0.6093], ["H", "2i", 0.2943, 0.2091, 0.0288], ["H", "2i", 0.3655, 0.3616, 0.8947], ["Cl", "2i", 0.1558, 0.6147, 0.6724], ["Cl", "2i", 0.3279, 0.4713, 0.2442], ["Cl", "2i", 0.3219, 0.9474, 0.8695], ["Cl", "2i", 0.4551, 0.2, 0.576]], "relaxed_in": "r²SCAN+rVV10", "starting_structure": "a measured one from the Crystallography Open Database"}, "values": {"r²SCAN_gap_without_the_coupling_eV": 5.81, "r²SCAN_gap_with_the_coupling_eV": 5.81, "valence_top_at": "zone-boundary point k = (0, 0, 0.5)", "conduction_bottom_at": "near k = (0.12, 0, 0.21)", "valence_spin_splitting_meV": 0, "valence_spin_splitting_coefficient_α_eV_Å": 0, "conduction_spin_splitting_meV": 0, "conduction_spin_splitting_coefficient_α_eV_Å": 0}, "ground_state": {"method": "r²SCAN+rVV10", "program": "dft", "energy_above_hull_meV_per_atom": 28, "magnetic_order": "none"}, "notes_on_the_results": {"notes": ["Without the coupling, neither edge is a threefold level that lies clear of the other bands, so no split-off energy is given."]}, "run_times": {"this_property": ["r²SCAN single point, 2 runs (30 atoms): 6 s (24 k-points) and 12 s (96 k-points) on 16 vCPUs (AMD EPYC).", "r²SCAN single point with band energies, 3 runs (30 atoms, 24 k-points): from 10 s (bands at 60 k-points) to 15 s (bands at 91 k-points) on 16 vCPUs (AMD EPYC), summing to 39 s.", "r²SCAN+SOC single point with band energies (30 atoms, 24 k-points, with a search for the band edges over many further k-points): 21 s on 16 vCPUs (AMD EPYC).", "Together these used 21 vCPU-minutes."]}}